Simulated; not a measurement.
{"formula": "Cs3Y2PuTe6", "space_group": "C2/m", "property": "a calculation that gave no result", "of": {"calculation": "an absorption spectrum", "settings": {"gap": "HSE06", "wavelength": 589, "thickness": 500}}, "method": {"name": "an absorption spectrum, for the crystal as relaxed in r²SCAN+rVV10", "program": "dft"}, "notes": ["The remaining notes are on the crystal's structure and ground state.", "A partly filled 5f shell has several states in r²SCAN, and a calculation can end in one that is up to 0.1 eV per atom above the lowest, with another gap and another ranking of the magnetic orders.", "With moments on an open 5f shell, the gap in r²SCAN+rVV10 was typically one to two thirds of HSE06's in our tests, both without spin–orbit coupling, which may narrow them.", "r²SCAN+rVV10 can choose the wrong magnetic order, or give one to a crystal that really has none."], "caution": "The crystal's structure or ground state is in some doubt; see the notes after the results.", "structure": {"cell": {"a": 7.891, "b": 13.606, "c": 9.22, "beta": 106.54}, "sites": [["Cs", "2a", 0, 0, 0], ["Cs", "4g", 0, 0.3347, 0], ["Y", "4h", 0, 0.1668, 0.5], ["Pu", "2d", 0, 0.5, 0.5], ["Te", "4i", 0.2251, 0, 0.6917], ["Te", "8j", 0.2335, 0.331, 0.6922]], "relaxed_in": "r²SCAN+rVV10", "starting_structure": "a calculated one from the Alexandria database"}, "ground_state": {"method": "r²SCAN+rVV10", "program": "dft", "energy_above_hull_meV_per_atom": 1, "magnetic_order": "ferromagnetic", "kind_of_order_is_decided_in_this_method": false}, "notes_on_the_results": {"notes": ["The electrons settled in another state when the spectrum was calculated.", "The remaining notes are on the crystal's structure and ground state.", "The ground state's moments on plutonium are the spins alone, without the orbital moments that spin–orbit coupling brings. The real moments on plutonium, and their order, may be quite different, or they may vanish.", "The magnetic order is undecided, since the lowest states are too close to rank with confidence.", "The gap depends on the order: in r²SCAN+rVV10 and on the same k-points, another state, with opposed spins and no net moment, has a gap that is 0.15 eV wider."]}, "run_times": {"this_calculation": ["r²SCAN+rVV10 single point with independent-particle optics (12 atoms, 96 k-points, 102 empty bands, k·p interpolation between the k-points, spin-polarised): 33 min on 16 vCPUs (Intel Xeon)."]}}